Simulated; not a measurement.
{"formula": "Zn2Ti3O8", "space_group": "P4_332", "property": "electric field gradients and quadrupole couplings", "method": {"name": "r²SCAN", "program": "dft", "known_error": "In our tests on 74 crystals, 83 quadrupole couplings of various elements lay typically 10% from the measured ones, and within 25% four times in five, though small ones can be far off."}, "notes": ["The gradients are for atoms at rest. Vzz is the tensor's principal value of largest size. A coupling is the size of eQVzz/h, for the isotope's tabulated quadrupole moment Q (Stone, IAEA, INDC(NDS)-0833, 2021). A site's number counts its element's sites in the structure's order.", "The remaining notes are on the crystal's structure and ground state.", "In a wide-gap oxide of Ti, V, Nb, Ta, Mo or W, the gap in r²SCAN is typically 0 to 15% below the measured edge of absorption, by our tests."], "caution": "The crystal's structure or ground state is in some doubt; see the notes after the results.", "values": {"sites": {"Zn": {"Vzz_1e21_V_per_m2": 0.35, "asymmetry": 0.0, "Vzz_axis": "along ⟨111⟩ (towards a neighbouring O)", "isotope": "67Zn", "quadrupole_coupling_size_MHz": 1.02, "highest_NQR_line_MHz": 0.307}, "Ti": {"Vzz_1e21_V_per_m2": -4.16, "asymmetry": 0.14, "isotope": "49Ti", "quadrupole_coupling_size_MHz": 24.9, "highest_NQR_line_MHz": 5.32}, "O1": {"Vzz_1e21_V_per_m2": 3.48, "asymmetry": 0.0, "isotope": "17O", "quadrupole_coupling_size_MHz": 2.15, "highest_NQR_line_MHz": 0.645}, "O2": {"Vzz_1e21_V_per_m2": 3.83, "asymmetry": 0.35, "isotope": "17O", "quadrupole_coupling_size_MHz": 2.37, "highest_NQR_line_MHz": 0.696}}}, "structure": {"cell": {"a": 8.376}, "sites": [["Zn", "8c", 0.2566, 0.2566, 0.2566], ["Ti", "12d", 0.125, 0.3628, 0.8872], ["O", "8c", 0.3917, 0.3917, 0.3917], ["O", "24e", 0.1071, 0.1397, 0.3912]], "relaxed_in": "r²SCAN", "starting_structure": "a calculated one from the Open Quantum Materials Database"}, "ground_state": {"method": "r²SCAN", "program": "dft", "energy_above_hull_meV_per_atom": 0, "magnetic_order": "none"}, "notes_on_the_results": {"notes": ["The remaining notes are on the crystal's structure and ground state.", "Learned potentials relaxed some other structures of this formula and put them higher, and DFT didn't calculate them, so one may still be lower."]}, "run_times": {"this_property": ["r²SCAN single point with electric field gradients (52 atoms, 5×5×5 k-mesh): 13 s on 16 vCPUs (AMD EPYC)."]}}